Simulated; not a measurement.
{"formula": "CuMg14FeO16", "space_group": "Pmmm", "property": "phonon spectrum", "method": {"name": "harmonic phonons by finite displacements in r²SCAN+U", "program": "Our DFT code for the forces and phonopy 4.13 for the interpolation, with our own scripts for the force constants and sums", "known_error": "In our tests of r²SCAN, 11 of 136 crystals with a measured structure had an imaginary mode, and in 7 crystals whose lowest mode was at 20i to 73i cm⁻¹, VASP's lay within 9 cm⁻¹ of it."}, "notes": ["The force constants are from frozen waves at 8 distinct wavevectors, on a superlattice that is at least 8 Å across.", "The electrons are smeared by 0.15 eV, which weakens any anomaly that comes from the Fermi surface.", "The zone's boundary is listed only where a wave doubles the cell.", "But for a few atoms, the crystal's cell is nearly 16 copies of a smaller one.", "The smaller cell's bands and phonon branches are folded into this one's zone, so a gap may be direct, or a state or mode lie at Γ, only by that folding.", "The forces are those of its calculated ferrimagnetic order at 0 K.", "r²SCAN can invent an imaginary mode in a magnetic metal: in our test it gave a stable ferromagnet (hcp Co) a large one, in two programs.", "The k-points can move a metal's low modes far: in our tests a denser mesh raised one by half in one metal, and made a large imaginary one real in another.", "The dispersion's lines are in the reciprocal axes of the conventional cell, and run from Γ up to the wave that doubles the primitive cell. A point with * is interpolated, which is least sure for the lowest branches, and can make a real mode imaginary. On a superlattice under 10 Å across, a low mode with * can be off by half or more, as one was in our test of HfVGe. Only the lowest and the highest modes are listed, and … stands for the rest.", "A negative frequency is an imaginary one.", "Wavevectors q are in the reciprocal axes of the conventional cell.", "The remaining notes are on the crystal's structure and ground state.", "r²SCAN binds monovalent Cu in oxides too weakly against divalent Cu and the metal, by about 0.1 eV for each Cu atom in our test against measurement. So it makes Cu₂O unstable against CuO and Cu, though the real one is stable.", "r²SCAN+U can choose the wrong magnetic order, or give one to a crystal that really has none."], "caution": "Some of these results are doubtful; see the notes after them.", "structure": {"cell": {"a": 4.201, "b": 8.446, "c": 8.447}, "sites": [["Cu", "1a", 0, 0, 0], ["Mg", "1e", 0, 0.5, 0], ["Mg", "1g", 0, 0.5, 0.5], ["Mg", "2o", 0.5, 0.2488, 0], ["Mg", "2p", 0.5, 0.2511, 0.5], ["Mg", "2s", 0.5, 0, 0.2473], ["Mg", "2t", 0.5, 0.5, 0.2494], ["Mg", "4u", 0, 0.2503, 0.2485], ["Fe", "1c", 0, 0, 0.5], ["O", "1b", 0.5, 0, 0], ["O", "1d", 0.5, 0, 0.5], ["O", "1f", 0.5, 0.5, 0], ["O", "1h", 0.5, 0.5, 0.5], ["O", "2m", 0, 0.2543, 0], ["O", "2n", 0, 0.2553, 0.5], ["O", "2q", 0, 0, 0.2611], ["O", "2r", 0, 0.5, 0.2498], ["O", "4v", 0.5, 0.2487, 0.2499]], "relaxed_in": "r²SCAN+U (U = 2.5 eV on Fe)", "starting_structure": "a calculated one from the Materials Project"}, "values": {"has_imaginary_modes": true, "most_imaginary_frequency_cm-1": -462, "most_imaginary_at": "q = (1/2, 0, 0)", "highest_frequency_cm-1": 669, "optical_frequencies_at_gamma_cm-1": [156, 157, 160, 186, 206, 207, 212, 213, 216, 216, 242, 244, 253, 259, 260, 268, 282, 283, 284, 285, 290, 312, 313, 314, 316, 324, 326, 326, 329, 333, 334, 346, 346, 348, 358, 360, 361, 371, 371, 373, 377, 377, 385, 388, 391, 391, 393, 396, 398, 407, 410, 411, 411, 412, 415, 417, 418, 422, 422, 423, 424, 426, 433, 439, 441, 443, 444, 448, 449, 450, 455, 456, 464, 465, 473, 488, 492, 494, 494, 494, 500, 501, 507, 537, 543, 548, 560, 570, 577, 599, 608, 608, 625], "frequencies_at_zone_boundary_cm-1": {"q = (1/2, 0, 0)": [-462, -258, 153, 156, 182, 190, 197, 212, 213, 213, 239, 242, 260, 260, 264, 264, 264, 267, 268, 270, 271, 272, 272, 277, 294, 302, 304, 309, 310, 318, 320, 324, 331, 332, 336, 346, 350, 351, 352, 353, 354, 357, 358, 360, 365, 365, 366, 366, 369, 372, 372, 373, 383, 388, 395, 396, 399, 405, 411, 411, 413, 414, 417, 417, 421, 429, 438, 440, 447, 448, 449, 452, 452, 459, 461, 490, 490, 492, 496, 496, 501, 514, 516, 547, 555, 561, 566, 567, 574, 578, 580, 582, 585, 588, 612, 615], "q = (1/2, 1/2, 0)": [-458, -263, 155, 158, 181, 192, 205, 205, 219, 222, 245, 250, 254, 257, 259, 262, 267, 268, 270, 270, 274, 275, 279, 279, 279, 281, 285, 291, 304, 307, 312, 337, 343, 344, 349, 353, 356, 356, 357, 359, 360, 360, 364, 365, 367, 372, 373, 374, 384, 386, 388, 389, 392, 396, 398, 398, 400, 401, 405, 408, 408, 409, 417, 419, 421, 422, 424, 424, 432, 442, 445, 446, 464, 472, 474, 478, 481, 482, 483, 483, 488, 496, 515, 516, 523, 564, 566, 573, 577, 587, 588, 588, 592, 596, 623, 624], "q = (1/2, 0, 1/2)": [-343, -291, 156, 158, 162, 182, 194, 200, 234, 238, 243, 249, 249, 253, 260, 262, 265, 267, 269, 269, 275, 275, 276, 282, 288, 290, 294, 294, 297, 298, 299, 327, 340, 342, 343, 355, 355, 357, 358, 359, 361, 361, 363, 363, 366, 371, 376, 384, 384, 386, 386, 393, 393, 396, 398, 399, 401, 403, 403, 404, 407, 409, 417, 420, 421, 422, 422, 426, 427, 457, 459, 460, 462, 463, 472, 476, 477, 479, 483, 484, 488, 492, 522, 523, 534, 535, 559, 571, 576, 582, 587, 587, 613, 613, 616, 619], "q = (1/2, 1/2, 1/2)": [-339, -288, 149, 156, 157, 183, 190, 205, 233, 233, 237, 240, 245, 246, 251, 253, 255, 257, 270, 273, 274, 275, 280, 282, 293, 294, 297, 303, 304, 313, 319, 323, 325, 327, 355, 361, 373, 374, 375, 376, 379, 380, 382, 382, 382, 383, 384, 384, 387, 389, 390, 391, 391, 392, 393, 396, 400, 400, 402, 403, 403, 413, 413, 413, 413, 419, 419, 428, 429, 432, 438, 438, 451, 457, 463, 464, 465, 466, 468, 482, 482, 483, 537, 538, 541, 541, 541, 545, 573, 573, 587, 600, 619, 625, 625, 627], "q = (0, 1/2, 1/2)": [61, 124, 130, 136, 137, 150, 172, 174, 189, 190, 224, 224, 225, 251, 254, 258, 262, 262, 274, 276, 281, 286, 287, 289, 290, 290, 294, 298, 304, 304, 310, 312, 336, 344, 351, 356, 360, 364, 371, 372, 379, 381, 383, 389, 393, 397, 399, 399, 400, 401, 401, 402, 402, 404, 404, 405, 410, 411, 413, 414, 414, 415, 415, 423, 424, 426, 428, 433, 434, 438, 447, 449, 453, 453, 460, 461, 462, 471, 480, 480, 504, 506, 516, 522, 527, 527, 529, 536, 536, 545, 556, 558, 583, 583, 657, 669], "q = (0, 1/2, 0)": [106, 108, 115, 115, 142, 147, 169, 171, 180, 205, 220, 221, 226, 240, 246, 251, 255, 260, 270, 272, 273, 277, 290, 292, 293, 299, 307, 312, 316, 321, 324, 332, 334, 337, 348, 358, 359, 361, 367, 368, 368, 376, 379, 381, 383, 388, 389, 391, 393, 396, 398, 401, 402, 403, 404, 407, 407, 414, 415, 415, 419, 420, 428, 428, 431, 432, 437, 438, 438, 440, 443, 444, 445, 454, 460, 460, 465, 485, 485, 491, 492, 492, 509, 512, 520, 528, 529, 532, 534, 541, 557, 576, 587, 618, 619, 657], "q = (0, 0, 1/2)": [109, 110, 111, 111, 138, 145, 181, 186, 190, 199, 205, 215, 233, 247, 250, 253, 254, 260, 263, 274, 279, 286, 298, 302, 302, 302, 306, 309, 310, 310, 322, 337, 342, 342, 343, 349, 350, 359, 363, 364, 370, 373, 382, 385, 385, 388, 392, 392, 393, 399, 402, 403, 404, 405, 406, 408, 410, 411, 417, 421, 422, 422, 422, 429, 431, 433, 433, 434, 435, 438, 447, 449, 453, 453, 459, 461, 465, 477, 487, 488, 489, 499, 516, 520, 523, 525, 530, 532, 535, 537, 554, 557, 598, 608, 637, 646]}, "dispersion_cm-1": {"(ζ, 0, 0)": {"ζ = 0": [0, 0, 0, 156, 157, 160, 186, 206, 207, 212, 213, 215, 216, 242, 244, 253, 259, "…", 577, 599, 607, 608, 625], "ζ = 1/4*": [-249, 111, 111, 116, 165, 168, 184, 204, 206, 212, 219, 233, 238, 244, 247, "…", 581, 591, 600, 601, 611], "ζ = 1/2": [-462, -258, 153, 156, 182, 190, 197, 212, 213, 213, 239, 242, 260, 260, 264, "…", 582, 585, 588, 612, 615]}, "(0, ζ, 0)": {"ζ = 0": [0, 0, 0, 156, 157, 160, 186, 206, 207, 212, 213, 215, 216, 242, 244, 253, 259, "…", 577, 599, 607, 608, 625], "ζ = 1/4*": [58, 58, 76, 149, 150, 159, 171, 187, 200, 212, 219, 221, 224, 226, 254, "…", 584, 587, 613, 614, 643], "ζ = 1/2": [106, 108, 115, 115, 142, 147, 169, 171, 180, 205, 220, 221, 226, 240, 246, 251, "…", 576, 587, 618, 619, 657]}, "(0, 0, ζ)": {"ζ = 0": [0, 0, 0, 156, 157, 160, 186, 206, 207, 212, 213, 215, 216, 242, 244, 253, 259, "…", 577, 599, 607, 608, 625], "ζ = 1/4*": [58, 59, 78, 147, 147, 163, 181, 187, 194, 206, 214, 223, 230, 244, 245, 254, "…", 573, 593, 603, 624, 644], "ζ = 1/2": [109, 110, 111, 111, 138, 145, 181, 186, 190, 199, 205, 215, 233, 247, 250, "…", 557, 598, 608, 637, 646]}}, "density_of_states": {"bin_width_cm-1": 40, "percent_of_modes": [0, 0, 1, 3, 3, 5, 10, 9, 7, 14, 19, 9, 4, 6, 5, 2, 0], "percent_imaginary": 1.2}, "mean_frequency_cm-1": null, "zero_point_energy_meV_per_atom": null, "vibrational_entropy_J_per_K_mol_atoms": null, "isochoric_heat_capacity_J_per_K_mol_atoms": null}, "ground_state": {"method": "r²SCAN+U", "program": "our DFT code", "energy_above_hull_meV_per_atom": 35, "magnetic_order": "ferrimagnetic", "kind_of_order_is_decided_in_this_method": false}, "notes_on_the_results": {"notes": ["The imaginary modes weren't calculated again with more k-points, although too few can make one where the bands are steep.", "There are imaginary modes at 4 of the 8 wavevectors that were calculated. The lowest calculated mode is 462i cm⁻¹ at q = (1/2, 0, 0). It has 93% of its kinetic energy on O. O moves furthest. So the crystal, as calculated, would distort at 0 K.", "The sums over the modes don't count as values, since they need every mode to be real. With every imaginary mode, which is 1.2% of all, taken as a real one of the same size, the sums over the zone give a mean frequency of 378 cm⁻¹, a zero-point energy of 70.3 meV per atom, and at 298 K an entropy of 14.9 and a heat capacity of 18.8 J/(K·mol of atoms).", "It's calculated as a metal, without LO–TO splitting, so if the real crystal has a gap, the top of each band of modes may be too low.", "The remaining notes are on the crystal's structure and ground state.", "The magnetic order is undecided, since the lowest states are too close to rank with confidence.", "The ground state's Fermi level lies about 0.8 eV below a gap of about 1.4 eV, with 1 hole between them for every 32 atoms.", "The crystal comes out as a metal with its U, which suits insulators: a U favours moments, and an order of charges or orbitals that would open a gap can be missed."]}, "run_times": {"this_property": ["Our DFT code, r²SCAN+U single point, 144 runs (spin-polarised): from 51 s (32 atoms, 192 k-points) to 16 min (64 atoms, 96 k-points) on 16 vCPUs, summing to 14 h.", "phonopy, phonon spectrum and thermal properties from given force constants (32 atoms): 3 s on 4 vCPUs (AMD EPYC).", "phonopy, phonon density of states from given force constants (32 atoms): 2 s on 4 vCPUs (AMD EPYC).", "phonopy, phonon dispersion from given force constants (32 atoms): 2 s on 4 vCPUs (AMD EPYC).", "Together these used 231 vCPU-hours."]}}